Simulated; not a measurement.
{"formula": "CaYAgTe2Se", "space_group": "Cmcm", "property": "electronic permittivity and Born charges", "method": {"name": "HSE06 perturbation theory, with the ions held, on the structure from r²SCAN+rVV10", "program": "dft", "known_error": "In our tests of HSE06 on 19 crystals without moments, the electronic permittivity was typically 2% from the measured one, and at worst 35% too low."}, "notes": ["The indices and the reflectance, at normal incidence, hold well below the gap and above the vibrations, and the polarisability is by Clausius and Mossotti's relation. A single permittivity is a mean over directions, and the single index and the reflectance follow from the mean electronic permittivity. The principal indices are listed lowest first, and the birefringence is their spread.", "Tensors have x along a and y in the plane of a and b, and a Born tensor is that of the atom at its site's listed position, with a row for each direction of the field.", "The structure's stability wasn't tested in HSE06.", "The values leave out spin–orbit coupling.", "The remaining notes are on the crystal's structure and ground state.", "r²SCAN+rVV10 puts Cu's and Ag's filled d levels too high, so such a compound's gap is typically 0.6 to 1.1 eV too narrow, and can close.", "With spin–orbit coupling a gap in r²SCAN+rVV10 is usually too narrow, so it needn't be nearer the real one than the gap without."], "caution": "Some of these results are doubtful; see the notes after them.", "structure": {"cell": {"a": 4.286, "b": 14.223, "c": 10.714}, "sites": [["Ag", "4c", 0, 0.4799, 0.25], ["Ca", "4c", 0, 0.7391, 0.25], ["Y", "4a", 0, 0, 0], ["Te", "8f", 0, 0.3504, 0.0591], ["Se", "4c", 0, 0.0901, 0.25]], "relaxed_in": "r²SCAN+rVV10", "starting_structure": "a calculated one from the Open Quantum Materials Database"}, "values": {"electronic_permittivity": 8.02, "refractive_index": 2.83, "principal_refractive_indices": [2.778, 2.857, 2.862], "birefringence": 0.084, "reflectance_below_the_gap": 0.229, "electronic_polarisability_Å3_per_formula_unit": 27.3, "electronic_permittivity_tensor": [[8.16, 0, 0], [0, 8.19, 0], [0, 0, 7.72]], "born_charges_e": [{"site": "Ag", "mean": 0.65, "tensor": [[0.71, 0, 0], [0, 0.74, 0], [0, 0, 0.49]]}, {"site": "Ca", "mean": 2.99, "tensor": [[2.74, 0, 0], [0, 3.3, 0], [0, 0, 2.93]]}, {"site": "Y", "mean": 3.73, "tensor": [[4.38, 0, 0], [0, 2.99, -0.45], [0, 0.04, 3.82]]}, {"site": "Te", "mean": -2.37, "tensor": [[-2.69, 0, 0], [0, -2.32, 0.29], [0, 0.39, -2.11]]}, {"site": "Se", "mean": -2.63, "tensor": [[-2.46, 0, 0], [0, -2.38, 0], [0, 0, -3.03]]}]}, "ground_state": {"method": "r²SCAN+rVV10", "program": "dft", "energy_above_hull_meV_per_atom": 60, "magnetic_order": "none"}, "notes_on_the_results": {"notes": ["Those differ slightly, which adds to the error of any difference between the runs, and can by itself fail a check.", "The field's first k-mesh was too coarse, so HSE06's response is from a finer one.", "Where the gap without exact exchange is narrow or closed, as it is here, HSE06's electronic permittivity can be far off."]}, "run_times": {"this_property": ["HSE06 single point (12 atoms, 24 k-points): 40 s on 16 vCPUs (Intel Xeon).", "HSE06 DFPT permittivity and Born charges with their ground state (12 atoms, 24 k-points): 11 min on 32 vCPUs (AMD EPYC).", "r²SCAN DFPT permittivity and Born charges with their ground state (12 atoms, 24 k-points): 2.2 min on 16 vCPUs (Intel Xeon).", "r²SCAN DFPT permittivity and Born charges with their ground state (12 atoms, 80 k-points, 605-point k-mesh for the density and further k-points of its own for the field's response): 96 s on 16 vCPUs (AMD EPYC).", "HSE06 DFPT permittivity and Born charges with their ground state (12 atoms, 108 k-points, further k-points of its own for the field's response): 12 min on 32 vCPUs (Intel Xeon).", "Together these used 13 vCPU-hours."]}}